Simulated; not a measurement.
{"formula": "Zn2GeBr6", "space_group": "C2/c", "property": "effective masses", "method": {"name": "r²SCAN+rVV10 without spin–orbit coupling or phonons, as the bare bands' conductivity masses, averaged over each edge's carriers at 300 K", "program": "The DFT code and BoltzTraP2 26.3.1", "known_error": "In our tests against HSE06 with spin–orbit coupling, r²SCAN's mean masses were 8% off for the electrons of 12 semiconductors and 13% off for the holes of nine, which were mostly too light."}, "notes": ["A carrier's mass is the harmonic mean over directions.", "The distance to the next band is the least at one k-point, among the states within 0.1 eV of the edge.", "Coordinates of k are in the reciprocal axes of the conventional cell.", "The remaining notes are on the crystal's structure and ground state.", "The gap of a halide in r²SCAN+rVV10 is typically 25 to 35% too narrow, by our tests."], "values": {"electron_mass_mₑ": 0.75, "electron_masses_by_direction_mₑ": {"at 6° from a": 0.44, "along b": 0.61, "at 6° from the normal to the ab plane": 17}, "electron_density_of_states_mass_mₑ": 1.6, "effective_density_of_conduction_states_at_300_K_per_cm3": 5e+19, "conduction_bottom_at": "zone-boundary point k = (1, 0, 0)", "distance_to_the_next_conduction_band_eV": 0.0, "hole_mass_mₑ": 1.4, "hole_masses_by_direction_mₑ": {"at 28° from the normal to the ab plane": 0.77, "at 8° from [10−1]": 1.9, "along b": 3.1}, "hole_density_of_states_mass_mₑ": 1.6, "effective_density_of_valence_states_at_300_K_per_cm3": 5.1e+19, "valence_top_at": "zone-boundary point k = (1, 0, 0)", "distance_to_the_next_valence_band_eV": 0.1}, "structure": {"cell": {"a": 14.114, "b": 12.396, "c": 6.624, "beta": 114.05}, "sites": [["Zn", "8f", 0.2027, 0.0933, 0.1201], ["Ge", "4e", 0, 0.7256, 0.25], ["Br", "8f", 0.1118, 0.4219, 0.6756], ["Br", "8f", 0.1294, 0.2507, 0.1982], ["Br", "8f", 0.138, 0.0739, 0.7204]], "relaxed_in": "r²SCAN+rVV10", "starting_structure": "a calculated one from the Alexandria database"}, "ground_state": {"method": "r²SCAN+rVV10", "program": "dft", "energy_above_hull_meV_per_atom": 39, "magnetic_order": "none"}, "run_times": {"this_property": ["r²SCAN+rVV10 single point with band energies, 6 runs (18 atoms, 18 k-points): from 10 s (bands at 39 k-points) to 50 s (bands at 320 k-points) on 16 vCPUs (Intel Xeon), summing to 3.2 min.", "BoltzTraP2, band interpolation and Boltzmann transport (18 atoms, 6 bands, 609 irreducible k-points): 16 s on 4 vCPUs (Intel Xeon).", "Together these used 52 vCPU-minutes."]}}